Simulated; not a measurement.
{"formula": "Ti2Ta2Rh", "space_group": "I4/mmm", "property": "plasma frequency and Fermi velocity", "method": {"name": "r²SCAN", "program": "The DFT code and BoltzTraP2 26.3.1", "known_error": "In our tests on 28 metals, its plasma frequencies missed the measured ones by 13% in the median and were mostly too high, most of all in the magnets Fe and FeSn, at 1.7 and 2.6 times the measured."}, "notes": ["BoltzTraP2 interpolated the bands from 572 irreducible k-points. The sums over the Fermi surface are at 300 K, without spin–orbit coupling. The plasma frequency is Drude's, unscreened. All electrons are taken to have one mean free path λ, which isn't calculated. Correlations that make electrons heavier are left out."], "values": {"plasma_frequency_eV": 5.31, "rms_fermi_velocity_1e5_m_per_s": 4.29, "resistivity_times_mean_free_path_1e-16_ohm_m2": 7.89, "lowest_plasma_frequency_eV": 3.05, "highest_plasma_frequency_eV": 6.13, "resistivity_times_mean_free_path_along_best_axis_1e-16_ohm_m2": 5.96, "resistivity_times_mean_free_path_along_worst_axis_1e-16_ohm_m2": 22.5}, "structure": {"cell": {"a": 3.161, "c": 16.385}, "sites": [["Ti", "4e", 0, 0, 0.4058], ["Ta", "4e", 0, 0, 0.1984], ["Rh", "2a", 0, 0, 0]], "relaxed_in": "r²SCAN", "starting_structure": "a calculated one from the Alexandria database"}, "ground_state": {"method": "r²SCAN", "program": "dft", "energy_above_hull_meV_per_atom": 53, "magnetic_order": "none"}, "notes_on_the_results": {"notes": ["The plasma frequency is 6.13 eV in the ab plane and 3.05 along c, with a root mean square of 5.31. On their own k-mesh, these sums have 0.96 states per eV and atom at the Fermi level.", "The resistivity times λ is 5.96 × 10⁻¹⁶ Ω m² in the ab plane and 22.5 along c, with a harmonic mean of 7.89."]}, "run_times": {"this_property": ["r²SCAN single point with band energies, 4 runs (5 atoms, 675 k-points): from 7 s (bands at 108 k-points) to 25 s (bands at 320 k-points) on 4 vCPUs, summing to 65 s.", "r²SCAN single point with band energies (5 atoms, 675 k-points, bands at 572 k-points): 7 s on 16 vCPUs (AMD EPYC).", "BoltzTraP2, band interpolation and Boltzmann transport, 3 runs (5 atoms, 7 bands): from 5 s (108 irreducible k-points) to 7 s (572 irreducible k-points) on 4 vCPUs (AMD EPYC), summing to 18 s.", "Together these used 7.4 vCPU-minutes."]}}